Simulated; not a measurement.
{"formula": "PbBiO(AsO4)", "space_group": "C2/m", "property": "lattice thermal conductivity", "of": {"temperature_K": 300}, "method": {"name": "harmonic phonons by finite displacements in r²SCAN", "program": "Our DFT code for the forces and phonopy 4.13 for the interpolation, with our own scripts for the force constants and sums", "known_error": "In our tests of r²SCAN, 11 of 136 crystals with a measured structure had an imaginary mode, and in 7 crystals whose lowest mode was at 20i to 73i cm⁻¹, VASP's lay within 9 cm⁻¹ of it."}, "notes": ["Wavevectors q are in the reciprocal axes of the conventional cell.", "The vibrations are calculated without spin–orbit coupling, which can shift them with such heavy atoms.", "The remaining notes are on the crystal's structure and ground state.", "A real form can lie above another if it is made at high pressure or temperature. DFT can also misrank two forms, as r²SCAN puts rutile above anatase, and hcp Co above bcc.", "With spin–orbit coupling a gap in r²SCAN is usually too narrow, so it needn't be nearer the real one than the gap without."], "caution": "Some of these results are doubtful; see the notes after them.", "structure": {"cell": {"a": 13.301, "b": 5.531, "c": 7.086, "beta": 112.44}, "sites": [["Pb", "4i", 0.1618, 0, 0.1241], ["Bi", "4i", 0.486, 0, 0.746], ["As", "4i", 0.1623, 0, 0.6509], ["O", "4g", 0, 0.2651, 0], ["O", "4i", 0.0863, 0, 0.3991], ["O", "4i", 0.2972, 0, 0.697], ["O", "8j", 0.1401, 0.247, 0.7729]], "relaxed_in": "r²SCAN", "starting_structure": "a calculated one from the Materials Project"}, "values": {"conductivity_W_per_m_K": null}, "ground_state": {"method": "r²SCAN", "program": "our DFT code", "energy_above_hull_meV_per_atom": 14, "magnetic_order": "none"}, "notes_on_the_results": {"notes": ["No conductivity was calculated, since the Boltzmann equation needs every phonon to be real.", "There are imaginary modes at 4 of the 6 wavevectors that were calculated. The lowest calculated mode is 54i cm⁻¹ at q = (0, 0, 1/2). It has 65% of its kinetic energy on O, 17% on Bi and 15% on As, and moves the atoms mostly along b. O moves furthest. So the crystal would distort at 0 K, unless zero-point motion prevents it. Heat can make such a structure stable, which harmonic phonons can't show.", "The remaining notes are on the crystal's structure and ground state.", "The crystal lies 14 meV per atom above another structure of this formula, one from OQMD in space group P-1.", "Without spin–orbit coupling, a wide gap in r²SCAN of an oxide of Bi is typically within about 10% of the measured edge of absorption."]}, "run_times": {"this_property": ["Our DFT code, r²SCAN single point, 31 runs (16 atoms, 64 k-points): 24 to 42 s each on 4 vCPUs (AMD EPYC), summing to 15 min.", "Our DFT code, r²SCAN single point, 94 runs (32 atoms, 32 k-points): 14 to 23 s each on 16 vCPUs (AMD EPYC), summing to 30 min.", "Our DFT code, r²SCAN DFPT permittivity and Born charges with their ground state (16 atoms, 48 k-points, further k-points of its own for the field's response): 29 s on 16 vCPUs (AMD EPYC).", "phonopy, phonon spectrum and thermal properties from given force constants (16 atoms): 6 s on 4 vCPUs (AMD EPYC).", "phonopy, phonon density of states from given force constants (16 atoms): 3 s on 4 vCPUs (AMD EPYC).", "Together these used 9.0 vCPU-hours."]}}